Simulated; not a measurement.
{"formula": "Na2TlPbCl6", "space_group": "R3", "property": "refractive index and optical absorption", "method": {"name": "r²SCAN+rVV10 by independent particles, moved to HSE06's gap, without excitons, local fields, phonons or spin–orbit coupling", "program": "dft", "known_error": "We have no test on magnets, and in our tests on 54 other crystals with direct gaps over 1.2 eV, it missed the refractive index measured below the gap by 3% on average."}, "notes": ["The onsets share the error of HSE06's gap. We have no test on such magnets, and in our tests on 44 magnetic insulators of 3d metals HSE06 missed the measured gap by 0.7 eV on average.", "The remaining notes are on the crystal's structure and ground state.", "r²SCAN+rVV10 can choose the wrong magnetic order, or give one to a crystal that really has none."], "caution": "Some of these results are doubtful; see the notes after them.", "structure": {"cell": {"a": 7.1, "c": 18.84}, "sites": [["Na", "3a", 0, 0, 0], ["Na", "3a", 0, 0, 0.4997], ["Tl", "3a", 0, 0, 0.2012], ["Pb", "3a", 0, 0, 0.7019], ["Cl", "9b", 0.0127, 0.3095, 0.5976], ["Cl", "9b", 0.021, 0.7114, 0.0979]], "relaxed_in": "r²SCAN+rVV10", "starting_structure": "a calculated one from the Alexandria database"}, "values": {"refractive_index_at_long_wavelengths": 2.19, "electronic_permittivity": 4.82, "refractive_index_at_589_nm": 1.66, "refractive_index_at_589_nm_by_polarisation": {"across c": 1.68, "along c": 1.61}, "birefringence_at_long_wavelengths": 0.123, "birefringence_at_589_nm": 0.108, "abbe_number": null, "onset_of_direct_absorption_at_1_per_μm_eV": 0.92, "onset_above_band_gap_eV": 0.12, "onset_of_direct_absorption_at_10_per_μm_eV": 0.92, "direct_absorption_at_589_nm_per_μm": 3.1, "efficiency_of_an_ideal_solar_cell_0.5_μm_thick_by_direct_absorption_percent": 9.1}, "ground_state": {"method": "r²SCAN+rVV10", "program": "dft", "energy_above_hull_meV_per_atom": 85, "magnetic_order": "antiferromagnetic"}, "notes_on_the_results": {"notes": ["Every transition is moved up by 0.50 eV, which makes the least direct gap 0.92 eV, as in HSE06. The band gap in HSE06 is 0.80 eV, and without phonons nothing is absorbed between the two.", "The transition across r²SCAN+rVV10's least direct gap is weak: its Kane energy 2|p|²/m is 0.15 eV, as a mean over polarisations (0.21 across c and 0.02 along c). No transition at that point up to 3.0 eV higher has a mean Kane energy of 1 eV. But absorption is strong just above that gap, so the transition across the least direct gap doesn't describe the edge.", "Up to 8 eV, the mean ε₂, smoothed by 0.1 eV, has peaks of 1.9 at 2.0 eV, 2.4 at 3.0 eV, 1.9 at 4.6 eV and 5.7 at 6.7 eV.", "Light of 589 nm lies above the direct gap, so the index there is the real part of a complex one, which we haven't tested and which can change fast with the wavelength. The mean index doesn't rise from 656 nm to 486, where it is 2.58 and 2.18, so it has no Abbe number.", "Sunlight (AM1.5G) offers 54.4 mA/cm² above the band gap of 0.80 eV, of which a film 500 nm thick on a mirror, with no reflection at its front, absorbs 20.0 by direct transitions. With only the radiative loss of a perfect absorber with that gap, a film's efficiency would be 9.1%. That is as uncertain as the absorption near the edge.", "The shift exceeds the gap that it corrects, so the strength of the absorption near the edge is uncertain. Where that absorption is strong, the index is uncertain too, even at long wavelengths. In a magnet one shift for all transitions is crude, and those within an ion's own shell, which colour many such crystals, are missing. If p, d or f levels of Tl and Pb form a band edge, spin–orbit coupling mixes them, which can brighten a weak or forbidden transition, though not one that parity forbids.", "The order of its spins splits polarisations that the given structure makes alike, so the spread of the onsets is unsure, and the birefringence may owe something to that order.", "The remaining notes are on the crystal's structure and ground state.", "In r²SCAN+rVV10, a gap as narrow as this crystal's is often half the real one, or less."]}, "run_times": {"this_property": ["HSE06 single point with band energies, 2 runs (20 atoms, 18 k-points, spin-polarised): 2.0 min (bands at 7 k-points) and 2.1 min (bands at 8 k-points) on 32 vCPUs (Intel Xeon).", "r²SCAN+rVV10 single point with independent-particle optics (20 atoms, 200 k-points, 185 bands, k·p interpolation between the k-points, spin-polarised): 5.7 min on 16 vCPUs (Intel Xeon).", "r²SCAN+rVV10 single point with independent-particle optics (20 atoms, 200 k-points, 1 k-point for the optics, 26 empty bands, spin-polarised): 3.0 min on 16 vCPUs (Intel Xeon).", "Together these used 4.5 vCPU-hours."]}}